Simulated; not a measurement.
{"formula": "V2Ir3Ga", "space_group": "P4/mmm", "property": "a calculation that gave no result", "of": {"calculation": "magnetocrystalline anisotropy", "settings": {"functional": "r2SCAN", "self-consistent": false}}, "method": {"name": "magnetocrystalline anisotropy, for the crystal as relaxed in r²SCAN", "program": "dft"}, "notes": ["The remaining notes are on the crystal's structure and ground state.", "r²SCAN can give a metal moments that are too large, or that the real one lacks, and can choose the wrong order."], "caution": "The crystal's structure or ground state is in some doubt; see the notes after the results.", "structure": {"cell": {"a": 2.802, "c": 10.545}, "sites": [["V", "2g", 0, 0, 0.1699], ["Ir", "1c", 0.5, 0.5, 0], ["Ir", "2h", 0.5, 0.5, 0.3334], ["Ga", "1b", 0, 0, 0.5]], "relaxed_in": "r²SCAN", "starting_structure": "a calculated one from the Alexandria database"}, "ground_state": {"method": "r²SCAN", "program": "dft", "energy_above_hull_meV_per_atom": 23, "magnetic_order": "antiferromagnetic"}, "notes_on_the_results": {"notes": ["The anisotropy is not settled, since the spins' response to spin–orbit coupling comes out unstable. An unstable response may be the method's fault, or the calculated collinear order may be no minimum.", "The remaining notes are on the crystal's structure and ground state.", "In its magnetic order, a distortion shifts atoms by up to 0.03 Å, which is averaged out in the structure that is given."]}, "run_times": {"this_calculation": ["r²SCAN single point with force-theorem magnetic anisotropy, stopped by an error, 3 runs (24 atoms, 162 k-points, spin-polarised): 2.4 to 5.4 min each on 16 vCPUs (AMD EPYC), summing to 10 min."]}}